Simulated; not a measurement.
{"material": "P6₃/mmc Ti₂GaN(0001) on P-31m Ta₂N(0001)", "family": "joints between two conductors", "design": {"substrate": "Ta2N", "film": "Ti2GaN", "fit": 1}, "method": "One abrupt interface between two stoichiometric slabs in vacuum, at 0 K, with the film strained to the substrate. Indices are on the axes of each space group's standard setting. Each crystal was relaxed beforehand in r²SCAN+rVV10 in VASP. The learned potential PET-MAD ranked its faces and endings, and with D3 chose the arrangement, and but for magnetic metals and some other magnets set the film's thinning and inner displacements and each slab's far face, which DFT holds as they are. r²SCAN+rVV10 in our DFT code (PAW, 480 eV, dipole correction) relaxed up to 6 Å on each side of the interface, and the same atoms of each slab alone, for up to three pairs of endings. The values are those of the pair with the highest work of separation less the cost of its two cuts, which is the potential's less what the bare slabs gain in DFT.", "check_against_measurements": {"summary": "The works were compared with published values for 30 pairs. The 6 pairs of solid elements, whose values rest on estimated surface energies, were 0.27 J/m² off (root mean square), but the 24 of a metal on a carbide, nitride or boride, mostly measured as liquid drops and then raised by 28% (the median by which the solid metals' calculated surface energies exceed their liquids' measured surface tensions), were 1.3 J/m² too high on average, and their differences hardly beat predicting none (1.15 against 1.26 J/m²). The work functions of 41 faces, nearly all of elements, were 0.31 eV off, and 0.11 eV too low on average. Works between other compounds, and the distance, are unchecked. About a fifth of the library was added after this comparison: most of its magnets, ordered alloys and semimetals, every crystal of over 24 atoms, and those with Pr, Nd or a noble gas.", "properties": {"work of separation": {"bar": "missed, with an error in a change of 1.18 J/m², against a bar of 0.45 and 1.44 for predicting no change", "least_change_taken_as_resolved": "1.45 J/m²"}, "contact potential": {"bar": "missed, with an error in a change of 0.41 eV, against a bar of 0.30 and 0.82 for predicting no change", "least_change_taken_as_resolved": "0.45 eV"}}}, "warnings": ["Nothing tests how far the two crystals would react in time, or whether this interface could be grown. Other faces, endings or oxygen contents can give very different values."], "substrate": {"formula": "Ta2N", "space_group": "P-31m", "lattice_lengths_A": [5.279, 5.279, 4.923], "face": "(0001)", "cells_in_the_ending": 1, "outer_planes_before_relaxing": "N₂, Ta₃ at 1.2 Å, N at 2.5 Å", "on_the_relaxed_bare_face": "each element's outermost atom lies at a depth of 0.0 Å for N and 0.9 Å for Ta", "bare_work_function_eV": 4.89}, "film": {"formula": "Ti2GaN", "space_group": "P6_3/mmc", "lattice_lengths_A": [2.993, 2.993, 13.243], "face": "(0001)", "cells_in_the_ending": 1, "outer_planes_before_relaxing": "Ti, N at 1.2 Å, Ti at 2.3 Å", "on_the_relaxed_bare_face": "each element's outermost atom lies at a depth of 0.0 Å for Ti, 1.1 Å for N and 4.4 Å for Ga", "note": "The lattice lengths are the unstrained crystal's, and the bare levels the strained film's.", "bare_work_function_eV": 4.89}, "fit": "3 cells of Ti₂GaN(0001) on 1 of Ta₂N(0001), with [01-10] along [11-20], in 24.1 Å² and 51 atoms; the film is strained by +1.8% and +1.8% in the plane and −1.0% along its normal", "values": {"work_of_separation_J_per_m2": 6.11, "shortest_distance_across_A": 2.13, "contact_potential_eV": 0.0}, "standard_errors": {"work_of_separation_J_per_m2": 0.11, "contact_potential_eV": 0.02, "shortest_distance_across_A": 0.01}, "definitions": {"work_of_separation_J_per_m2": "The energy to part the interface into two relaxed slabs, with the film still strained.", "shortest_distance_across_A": "The shortest distance between an atom of the substrate and one of the film.", "contact_potential_eV": "The film's work function less the substrate's, on the bare faces that join.", "standard_errors": "Rough allowances for tied endings, a field in a slab, charge in r²SCAN's bands or a semimetal's gap on the k-mesh. They aren't statistical, and leave out the method's own error."}, "search": ["the learned potential PET-MAD, with D3's dispersion, relaxed 96 placings of 6 pairs of endings, and has a work of separation of 7.13 J/m² for this one", "Ta₂N ends, before relaxing and in one cell of its face, in N₂, Ta₃ at 1.2 Å, N at 2.5 Å", "Ti₂GaN ends, before relaxing and in one cell of its face, in Ti, N at 1.2 Å, Ti at 2.3 Å"], "other_endings": ["in the same DFT with Ta₂N ending in N, Ta₃ at 1.2 Å, N at 2.5 Å (the cut goes through a plane of N₂, and leaves it partly filled, with N), which ranks 0.02 J/m² behind: contact potential +0.05 eV and work of separation 5.88 J/m², with a bare work function of 4.84 eV for Ta₂N and Ti–N nearest across (its joined cell's furthest atom, of Ti, moved 0.04 Å)", "in the same DFT with Ta₂N ending in Ta₃, N at 1.2 Å, Ta₃ at 2.4 Å, which ranks 0.43 J/m² behind: contact potential −0.03 eV and work of separation 5.70 J/m², with a bare work function of 4.92 eV for Ta₂N and Ti–Ta nearest across (its joined cell's furthest atom, of Ta, moved 0.06 Å)", "another pair of endings ties with the first, in this ranking or in the potential's alone, so its values could have come first"], "bonding": "shortest distance across 2.13 Å (Ti–N, the film's atom first); contacts within 1.17 times their covalent radii and 0.7 Å of both atoms' shortest: Ti–N 24.9 per nm² at 2.13 Å", "structure": {"cell_A": [[5.279, 0.0, 0.0], [-2.64, 4.572, 0.0], [0.0, 0.0, 40.32]], "symbols": "Ta Ta Ta N Ta Ta Ta N N Ta Ta Ta N Ta Ta Ta N N Ta Ta Ta N Ta Ta Ta N N Ga Ti N Ti Ga Ti N Ti Ga Ti N Ti Ga Ti N Ti Ga Ti N Ti Ga Ti N Ti", "substrate_atoms": 27, "positions_from_the_learned_potential_A": [[1.82, 0.0, 7.39], [-0.91, 1.58, 7.39], [1.73, 3.0, 7.39], [0.0, 0.0, 8.54], [0.89, 4.57, 9.74], [-1.76, 3.05, 9.74], [0.88, 1.52, 9.74], [2.64, 1.53, 10.98], [0.0, 3.05, 10.98], [1.76, -0.0, 12.22], [-0.88, 1.52, 12.22], [1.76, 3.05, 12.22], [0.0, 0.0, 13.44], [3.52, -0.0, 14.65], [-1.76, 3.05, 14.65], [0.88, 1.52, 14.65], [2.64, 1.53, 15.89], [-0.0, 3.05, 15.89], [-0.88, 4.57, 17.14], [4.4, 1.52, 17.14], [1.76, 3.05, 17.14], [5.28, 0.0, 18.35], [0.88, 4.57, 19.57], [3.51, 3.05, 19.57], [0.87, 1.52, 19.57], [2.64, 1.52, 20.8], [-0.0, 3.05, 20.8], [2.65, 1.52, 32.93], [1.76, 3.05, 30.79], [3.52, 3.05, 29.66], [2.64, 1.53, 28.53], [1.76, 3.05, 26.41], [2.64, 1.52, 24.29], [3.51, 3.05, 23.18], [1.75, 3.03, 22.01], [0.01, 3.04, 32.93], [-0.88, 4.57, 30.79], [3.52, 0.0, 29.66], [-0.0, 3.05, 28.53], [1.76, 0.0, 26.41], [-0.0, 3.05, 24.29], [0.88, 4.57, 23.18], [1.78, 0.0, 22.0], [-2.63, 4.57, 32.93], [4.4, 1.52, 30.79], [0.88, 1.52, 29.66], [5.28, 0.0, 28.53], [-0.88, 1.53, 26.41], [5.28, 0.0, 24.28], [0.88, 1.52, 23.18], [4.39, 1.55, 22.01]], "relaxed_positions_A": [[1.82, 0.0, 7.39], [-0.91, 1.58, 7.39], [1.73, 3.0, 7.39], [0.0, 0.0, 8.54], [0.89, 4.57, 9.74], [-1.76, 3.05, 9.74], [0.88, 1.52, 9.74], [2.64, 1.53, 10.98], [0.0, 3.05, 10.98], [1.76, 0.0, 12.22], [-0.88, 1.52, 12.22], [1.76, 3.05, 12.22], [0.0, 0.0, 13.44], [3.52, 0.0, 14.65], [-1.76, 3.05, 14.65], [0.88, 1.52, 14.65], [2.64, 1.52, 15.9], [-0.0, 3.05, 15.9], [-0.88, 4.57, 17.14], [4.4, 1.53, 17.14], [1.76, 3.05, 17.15], [5.28, 0.0, 18.35], [0.87, 4.57, 19.56], [3.53, 3.04, 19.56], [0.89, 1.54, 19.56], [2.64, 1.53, 20.8], [0.0, 3.05, 20.8], [2.65, 1.53, 32.99], [1.76, 3.05, 30.86], [3.52, 3.06, 29.72], [2.64, 1.53, 28.59], [1.77, 3.06, 26.47], [2.64, 1.53, 24.36], [3.52, 3.05, 23.22], [1.73, 3.0, 22.04], [0.01, 3.05, 32.99], [-0.87, 4.58, 30.86], [3.52, 0.01, 29.72], [0.0, 3.06, 28.59], [1.77, 0.01, 26.47], [0.0, 3.06, 24.36], [0.88, 4.58, 23.22], [1.82, 0.01, 22.03], [-2.63, 4.58, 32.99], [4.4, 1.53, 30.86], [0.88, 1.53, 29.72], [5.28, 0.01, 28.59], [-0.87, 1.54, 26.47], [5.28, 0.01, 24.31], [0.88, 1.53, 23.22], [4.37, 1.58, 22.03]], "largest_force_eV_per_A": 0.012}, "run_times": ["structure search with the learned potential PET-MAD and D3 (51 atoms): 148 s on 16 vCPUs (AMD EPYC).", "r²SCAN+rVV10 relaxation of a slab in our DFT code, 7 runs (24 to 51 atoms): 37 to 149 s each on 16 vCPUs (AMD EPYC).", "r²SCAN+rVV10 single point of a slab in our DFT code, 7 runs (24 to 51 atoms): 22 to 140 s each on 16 vCPUs (AMD EPYC)."]}